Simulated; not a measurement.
{"property": "formation energy and charge levels of a defect in a 2D semiconductor or insulator", "host": "monolayer MoSe₂ (2H)", "formula": "MoSe2", "defect": "Si on a site of Mo beside an adatom of H", "symbol": "Si_Mo–H_ad", "series": ["Atoms on a site of Mo, beside an adatom of H, in monolayer MoSe₂, with what is put in changing", "Monolayers with Si on the site of a cation beside H as an adatom, with the host changing"], "method": "Plane-wave PAW DFT in our DFT code, on a free-standing monolayer that repeats only in its plane, with no symmetry and no vibrations. r²SCAN+rVV10 made 117 rough relaxations in a cell of 48 sites at one k-point, from different sites, remade bonds, random moves and net spins, and from the lowest neutral shapes among 120 relaxations in a learned potential. The search had no starts from the learned potential PET-MAD. In 3,051 other cases its starts gave a neutral form over 0.1 eV (4% of a typical gap) below the other first starts' in 1.0%, and such a form of another defect in 2.4%. That test covered only neutral states. r²SCAN+rVV10 relaxed the lowest few at each charge in the main cell of 108 sites at Γ, and HSE06, which has no dispersion here, relaxed the lowest few of those, and each charge's shape at the next. r²SCAN+rVV10 also tried HSE06's lowest. rev-vdW-DF2 relaxed only r²SCAN+rVV10's lowest, or failing that HSE06's. Each of these three functionals has its own lattice, which is held. Forces were brought under 0.025 eV/Å. The charges from −2 to +2 were tried. The screened hybrid is a single point on HSE06's structure. It is r²SCAN with a share of exact exchange that follows the sheet's calculated screening, from 6% at short range to 100% at long range. Spin–orbit coupling is only in the values that name it, which are single points with any moment along the normal. Each listed charge's lowest state in the main cell was tested by our DFT code's search for lower electronic states. A charged cell is corrected to a lone defect by our own form of the dielectric-slab correction (after Komsa and others, Phys. Rev. X 4, 031044), with r²SCAN+rVV10's static polarisabilities and the far atoms' potentials.", "lab_check_and_known_error": "This kind missed its lab check for levels, sites and ionisation energies, and passed it for the type of doping. The levels were measured by tunnelling in Mo and W dichalcogenides on substrates, while these sheets are free, and are themselves uncertain by 0.1 to 0.35 eV. With spin–orbit shifts added, HSE06's one-electron levels missed 21 measured depths by 0.30 eV on average (14% of the gap, against a mark of 10%), mostly by being shallower, and ordered 87% of clearly different pairs rightly. Its charge transition levels missed 12 by 0.29 eV (15%), the screened hybrid's by 0.27 (14%), and both ordered only 55% rightly. HSE06 had the measured type of doping in 24 of 26 cases, and the site, shape or spin in 10 of 14, some of them measured on thicker crystals, and two hosts' ionisation energies missed by 3% on average. Before doubtful measurements were set aside those were 25 of 29, 10 of 15 and, for three hosts, 6%. No formation energy was checked against a measurement. In r²SCAN+rVV10, and mostly in Mo and W dichalcogenides, a cell about twice as large moved formation energies and levels by 0.02 eV on average (under 1% of the mean energy or gap), though a shallow carrier's can move by 0.2. In that functional VASP repeated 49 formation energies to 0.02 eV on average (0.7% of their mean size), and 99 levels to under 0.01 eV (0.3% of the gap). In 59 cases from across this kind, a search with three times the starts found an HSE06 state that was over 0.1 eV lower (4% of a typical gap) at 10 of 195 charges, by up to 0.85 eV, though at none in a Mo or W dichalcogenide.", "definitions": "A defect counts as named while its guests stay near their sites and no other atom leaves its own by most of a bond. Other defects of the same atoms, such as swaps, weren't searched in full. Charge transition levels are thermodynamic, between the lowest shapes and spins found at each charge, and include the weakly screened energy of charging a sheet in vacuum. Of the band gaps, only the screened hybrid's and G₀W₀'s have that energy too, so a level just beyond another method's edge (a negative depth) can be inside a free sheet's gap. The screened hybrid's depths can be a few tenths of an eV too large, as its gap is mostly wider than G₀W₀'s and lacks spin–orbit coupling. A substrate or a dielectric would narrow the gap, and make donors and acceptors shallower. A carrier spreads over the cell if its mean weight on the outer half of the atoms is over 60% of that on all. A charge that is only such a carrier isn't counted, and a method that doesn't hold a charge has no value for its levels. A defect that is positive at mid-gap acts as a donor, and one that is negative as an acceptor, while a neutral one may still be a deep trap. There two charges are given where a level lies within 0.1 eV, and a neutral defect's spread carrier counts as given up. The screening length is 2π times the in-plane polarisability. One-electron levels are Kohn–Sham eigenvalues above that method's valence band, aligned by the far atoms with no charge correction. They're among the ten bands on either side of the last filled one, less those that spread over the cell. Without spin or spin–orbit coupling each holds two electrons. HSE06's solid reservoirs have r²SCAN+rVV10's cells, which are scaled to its own minimum unless they hold layers, chains or molecules. In a limit that is rich in one of the host's elements, the monolayer sets the other's, and no further compound is considered. A method in which the monolayer is unstable against its elements has no such limits. Heights count from the bent sheet, and nearest atoms are in Å from the defect's middle, with z along the normal. Moments are Hirshfeld's. A small v is a vacancy.", "notes": ["Si_Mo–H_ad(+1) has another spin within 0.05 eV in HSE06, so its spin is undecided.", "Si_Mo–H_ad(+1) has opposed moments in HSE06, which favours them, so it may be a broken-symmetry stand-in for the true spin state. Its largest moment is 0.5 μB there, and 0.4 in r²SCAN+rVV10.", "In r²SCAN+rVV10 the level to the charge +2 lies well inside the valence band, and isn't listed.", "At the charge -2, r²SCAN+rVV10 didn't hold a further electron at the defect."], "host_values": {"lattice_constants_Å": {"HSE06": [3.281], "r²SCAN+rVV10": [3.304], "rev-vdW-DF2": [3.304]}, "bonds_in_HSE06_Å": {"Mo–Se": [2.51]}, "band_gap_eV": {"HSE06": 1.98, "screened hybrid": 2.44, "r²SCAN+rVV10": 1.57, "rev-vdW-DF2": 1.49, "r²SCAN+rVV10 with spin–orbit coupling": 1.46, "G₀W₀ from r²SCAN, on HSE06's structure": 2.18}, "valence_band_from_the_vacuum_eV": {"HSE06": -5.72, "screened hybrid": -5.99, "r²SCAN+rVV10": -5.58, "rev-vdW-DF2": -5.53, "r²SCAN+rVV10 with spin–orbit coupling": -5.48}, "static_screening_length_in_r²SCAN+rVV10_Å": 49.5, "carriers_trapped_by_the_perfect_sheet": {"about": "In the same cells and methods, the sheet with no defect was searched for a pair of holes or of electrons that traps itself, from joined atoms and broken bonds, and in HSE06 for a single carrier, from a few distortions. A positive depth means that they are lower trapped than in the band, and a negative one that the state is metastable. No barrier to trapping was calculated, and none of this was checked against a measurement.", "states": [{"carriers": "an electron", "structure_in_HSE06": "No bond is made or broken. The largest moment is 0.53 μB, on Mo.", "transition": "(0/-1)", "below_the_conduction_band_eV": {"HSE06": -0.29, "screened hybrid": -0.07}}]}, "formation_energy_eV_per_formula_unit": {"HSE06": -2.31, "r²SCAN+rVV10": -2.05, "rev-vdW-DF2": -1.85}}, "formation_energy_when_neutral_eV": {"from diamond-structure Si, H₂ gas and bcc Mo": {"HSE06": 3.64, "r²SCAN+rVV10": 3.46, "rev-vdW-DF2": 3.45}, "on the two limits": "They are lower bounds, since a guest's own compounds with the host's elements may form first, which can raise them by several eV.", "Mo-rich, with Si from diamond-structure Si and H from H₂ gas": {"HSE06": 3.64, "r²SCAN+rVV10": 3.46, "rev-vdW-DF2": 3.45}, "Se-rich, with Si from diamond-structure Si and H from H₂ gas": {"HSE06": 1.34, "r²SCAN+rVV10": 1.42, "rev-vdW-DF2": 1.6}}, "energy_to_part_it_into_its_two_neutral_defects_eV": {"HSE06": 2.07, "r²SCAN+rVV10": 2.01, "rev-vdW-DF2": 2.03}, "charge_with_the_Fermi_level_at_mid_gap": {"HSE06": "0 or -1", "screened hybrid": "0 or -1", "r²SCAN+rVV10": "0 or -1", "rev-vdW-DF2": "0 or -1"}, "charges_stable_within_the_gap": {"HSE06": [1, 0, -1], "screened hybrid": [1, 0, -1]}, "charge_transition_levels": [{"transition": "(+1/0)", "from_the_vacuum_eV": {"HSE06": -5.45, "screened hybrid": -5.44, "r²SCAN+rVV10": -5.49, "rev-vdW-DF2": -5.55, "r²SCAN+rVV10 with spin–orbit coupling": -5.48}, "above_the_valence_band_eV": {"HSE06": 0.28, "screened hybrid": 0.54, "r²SCAN+rVV10": 0.09, "rev-vdW-DF2": -0.02, "r²SCAN+rVV10 with spin–orbit coupling": 0.0}, "below_the_conduction_band_eV": {"HSE06": 1.7, "screened hybrid": 1.89, "r²SCAN+rVV10": 1.48, "rev-vdW-DF2": 1.51, "r²SCAN+rVV10 with spin–orbit coupling": 1.46}}, {"transition": "(0/-1)", "from_the_vacuum_eV": {"HSE06": -4.7, "screened hybrid": -4.69, "r²SCAN+rVV10": -4.71, "rev-vdW-DF2": -4.74, "r²SCAN+rVV10 with spin–orbit coupling": -4.7}, "above_the_valence_band_eV": {"HSE06": 1.02, "screened hybrid": 1.29, "r²SCAN+rVV10": 0.87, "rev-vdW-DF2": 0.8, "r²SCAN+rVV10 with spin–orbit coupling": 0.78}, "below_the_conduction_band_eV": {"HSE06": 0.95, "screened hybrid": 1.14, "r²SCAN+rVV10": 0.7, "rev-vdW-DF2": 0.7, "r²SCAN+rVV10 with spin–orbit coupling": 0.68}}], "agreement_of_the_methods": "HSE06, r²SCAN+rVV10 and rev-vdW-DF2 agree on the sign of the formation energy from the elements, and span 0.19 eV, or 5% of the largest. HSE06, screened hybrid, r²SCAN+rVV10 and rev-vdW-DF2 agree on its charge at mid-gap, though a level lies close to there. From the vacuum, the 4 functionals' (+1/0) levels span 0.11 eV, or 6% of HSE06's gap. From the vacuum, the 4 functionals' (0/-1) levels span 0.05 eV, or 3% of HSE06's gap.", "states": [{"charge": 1, "method": "HSE06", "net_spin_μB": 0, "structure": "One Si lies 0.28 Å along the normal and 0.65 Å sideways from a site of Mo, with 5 Se at 2.35 (×2), 2.40 (×2) and 2.50 Å and 2 Mo at 2.80 Å. From it, that site's other neighbours are 1 Se at 3.46 Å. One H lies 1.27 Å beyond the sheet's outer plane of atoms, leaning from its nearest atom, with 1 Se at 1.48 Å. The sheet bends by 0.2 Å across the cell. The Si and the H are 4.92 Å apart.", "largest_moments_μB": ["Mo 0.51", "Mo -0.51", "Mo 0.36", "Mo -0.36", "Mo 0.07", "Mo -0.07"], "Bader_charges_e": ["Si +1.70", "H -0.07"], "one_electron_levels_in_the_gap_eV": {"HSE06": ["0.92: up, empty, 69% on Mo, 28% on Se", "1.66: up, empty, 67% on Mo, 31% on Se", "0.92: down, empty, 69% on Mo, 28% on Se", "1.66: down, empty, 67% on Mo, 31% on Se"], "r²SCAN+rVV10 with spin–orbit coupling": ["0.42 (×2): empty", "1.22 (×2): empty"]}, "charge_correction_eV": 0.74, "nearest_atoms": ["Si 1.58 0.91 -0.28", "H -1.58 -0.91 3.02", "Se -0.75 -0.43 1.89", "Se -0.46 -0.26 -1.14", "Se 0.98 2.61 -1.79", "Se 2.75 -0.46 -1.79", "Se 0.99 2.43 1.48", "Se 2.60 -0.36 1.48", "Se -2.35 -3.30 1.80", "Se -4.03 -0.38 1.80", "Mo 4.36 0.64 -0.10", "Mo 2.73 3.46 -0.10", "Mo -0.71 -2.37 0.19", "Mo -2.41 0.57 0.19", "Mo -0.67 3.53 -0.03", "Mo 2.72 -2.34 -0.03", "Se 4.36 2.52 -1.76", "Se 4.32 2.49 1.58", "Se -2.26 2.55 1.70", "Se 1.08 -3.24 1.70"], "next_states_found": [{"higher_by_eV": {"HSE06": 0.01}, "net_spin_μB": 2, "structure": "One Si lies 0.26 Å along the normal and 0.67 Å sideways from a site of Mo, with 5 Se at 2.35 (×2), 2.39 (×2) and 2.53 Å and 2 Mo at 2.79 Å. From it, that site's other neighbours are 1 Se at 3.47 Å. One H lies 1.27 Å beyond the sheet's outer plane of atoms, leaning from its nearest atom, with 1 Se at 1.48 Å. The sheet bends by 0.1 Å across the cell. The Si and the H are 4.93 Å apart."}, {"higher_by_eV": {"HSE06": 0.15}, "net_spin_μB": 2, "structure": "One Si lies 0.28 Å along the normal and 0.67 Å sideways from a site of Mo, with 5 Se at 2.35 (×2), 2.41 (×2) and 2.51 Å and 2 Mo at 2.79 Å. From it, that site's other neighbours are 1 Se at 3.79 Å. One H lies 1.77 Å along the normal and 0.84 Å sideways from a site of Mo, with 1 Se at 1.48 Å. The sheet bends by 0.2 Å across the cell. The Si and the H are 2.61 Å apart."}]}, {"charge": 0, "method": "HSE06", "net_spin_μB": 1, "structure": "One Si lies 0.27 Å along the normal and 0.64 Å sideways from a site of Mo, with 5 Se at 2.35 (×2), 2.38, 2.41 and 2.47 Å and 2 Mo at 2.81 Å. From it, that site's other neighbours are 1 Se at 3.41 Å. One H lies 1.25 Å beyond the sheet's outer plane of atoms, leaning from its nearest atom, with 1 Se at 1.48 Å. The sheet bends by 0.1 Å across the cell. The Si and the H are 4.87 Å apart.", "largest_moments_μB": ["Mo 0.53", "Mo 0.33", "Mo 0.21", "Mo -0.18", "Mo 0.07"], "Bader_charges_e": ["Si +1.71", "H -0.09"], "one_electron_levels_in_the_gap_eV": {"HSE06": ["0.27: up, filled, 69% on Mo, 29% on Se", "1.68: up, empty, 67% on Mo, 31% on Se", "0.30: down, filled, 68% on Mo, 29% on Se", "1.01: down, empty, 69% on Mo, 29% on Se"], "r²SCAN+rVV10 with spin–orbit coupling": ["0.03: filled", "0.17: filled", "0.25: filled", "0.52: empty"]}, "nearest_atoms": ["Si 1.56 0.92 -0.27", "H -1.56 -0.92 2.99", "Se -0.72 -0.44 1.87", "Se -0.43 -0.26 -1.14", "Se 2.56 -0.35 1.47", "Se 2.73 -0.46 -1.77", "Se 0.98 2.64 -1.78", "Se 0.99 2.47 1.49", "Se -2.33 -3.29 1.77", "Se -4.02 -0.39 1.79", "Mo 2.73 3.47 -0.09", "Mo 4.36 0.62 -0.09", "Mo -2.39 0.56 0.18", "Mo -0.67 -2.37 0.17", "Mo 2.69 -2.35 -0.03", "Mo -0.66 3.55 -0.03", "Se 4.35 2.51 -1.75", "Se 4.31 2.49 1.58", "Se 1.08 -3.26 1.70", "Se -2.25 2.55 1.69"], "next_states_found": [{"higher_by_eV": {"HSE06": 0.16}, "net_spin_μB": 1, "structure": "One Si lies 0.28 Å along the normal and 0.64 Å sideways from a site of Mo, with 5 Se at 2.35 (×2), 2.40, 2.43 and 2.45 Å and 2 Mo at 2.81 Å. From it, that site's other neighbours are 1 Se at 3.73 Å. One H lies 1.77 Å along the normal and 0.81 Å sideways from a site of Mo, with 1 Se at 1.48 Å. The sheet bends by 0.2 Å across the cell. The Si and the H are 2.55 Å apart."}]}, {"charge": -1, "method": "HSE06", "net_spin_μB": 0, "structure": "One Si lies 0.25 Å along the normal and 0.63 Å sideways from a site of Mo, with 5 Se at 2.36 (×2), 2.38 (×2) and 2.44 Å and 2 Mo at 2.83 Å. From it, that site's other neighbours are 1 Se at 3.36 Å. One H lies 1.22 Å beyond the sheet's outer plane of atoms, leaning from its nearest atom, with 1 Se at 1.48 Å. The Si and the H are 4.82 Å apart.", "Bader_charges_e": ["Si +1.76", "H -0.10"], "one_electron_levels_in_the_gap_eV": {"HSE06": ["0.07: filled, 66% on Mo, 30% on Se, 5% on Si", "0.31: filled, 64% on Mo, 32% on Se", "0.45: filled, 70% on Mo, 29% on Se"], "r²SCAN+rVV10 with spin–orbit coupling": ["0.26 (×2): filled", "0.41 (×2): filled"]}, "charge_correction_eV": 0.69, "nearest_atoms": ["Si 1.56 0.90 -0.25", "H -1.56 -0.90 2.96", "Se -0.70 -0.41 1.87", "Se -0.41 -0.24 -1.14", "Se 0.98 2.62 -1.76", "Se 2.75 -0.46 -1.76", "Se 0.98 2.44 1.48", "Se 2.61 -0.37 1.48", "Se -2.32 -3.28 1.76", "Se -4.00 -0.37 1.76", "Mo 4.38 0.60 -0.08", "Mo 2.71 3.49 -0.08", "Mo -2.36 0.62 0.16", "Mo -0.65 -2.35 0.16", "Mo -0.70 3.51 -0.03", "Mo 2.69 -2.36 -0.03", "Se 4.34 2.50 -1.73", "Se 4.31 2.49 1.58", "Se 1.08 -3.25 1.70", "Se -2.27 2.56 1.70"], "next_states_found": [{"higher_by_eV": {"HSE06": 0.18}, "net_spin_μB": 0, "structure": "One Si lies 0.26 Å along the normal and 0.63 Å sideways from a site of Mo, with 5 Se at 2.36 (×2), 2.40 (×2) and 2.43 Å and 2 Mo at 2.83 Å. From it, that site's other neighbours are 1 Se at 3.68 Å. One H lies 1.77 Å along the normal and 0.78 Å sideways from a site of Mo, with 1 Se at 1.48 Å. The sheet bends by 0.2 Å across the cell. The Si and the H are 2.53 Å apart."}]}], "lowest_neutral_shapes_of_the_search": [{"method": "r²SCAN+rVV10, roughly, in the small cell", "above_the_lowest_eV": 0.0, "net_spin_μB": 1, "structure": "One Si lies 0.27 Å along the normal and 0.65 Å sideways from a site of Mo, with 5 Se at 2.36 (×2), 2.39, 2.41 and 2.51 Å and 2 Mo at 2.83 Å. From it, that site's other neighbours are 1 Se at 3.45 Å. One H lies 1.25 Å beyond the sheet's outer plane of atoms, leaning from its nearest atom, with 1 Se at 1.48 Å. The Si and the H are 4.92 Å apart."}, {"method": "r²SCAN+rVV10, roughly, in the small cell", "above_the_lowest_eV": 0.01, "net_spin_μB": 1, "structure": "One Si lies 0.29 Å along the normal and 0.65 Å sideways from a site of Mo, with 5 Se at 2.37 (×2), 2.41 and 2.46 (×2) Å and 2 Mo at 2.81 Å. From it, that site's other neighbours are 1 Se at 3.76 Å. One H lies 1.78 Å along the normal and 0.83 Å sideways from a site of Mo, with 1 Se at 1.48 Å. The Si and the H are 2.59 Å apart."}], "run_times": ["r²SCAN+rVV10 single point in our DFT code (48 atoms): 16 s on 4 vCPUs (AMD EPYC).", "r²SCAN+rVV10 rough relaxations of the search, up to eight in turn, in our DFT code, 19 runs (49 atoms): 202 to 5,509 s each on 4 vCPUs (AMD EPYC 9755).", "relaxations with a learned potential, and not DFT (49 atoms): 3 s on one shared H100.", "r²SCAN+rVV10 single point in our DFT code, 5 runs (108 to 109 atoms): 47 to 296 s each on 16 vCPUs (AMD EPYC, AMD EPYC 9755).", "r²SCAN+rVV10 relaxation in our DFT code, 16 runs (109 atoms): 174 to 944 s each on 16 vCPUs (AMD EPYC 9755, Intel Xeon 6975P-C).", "HSE06 single point in our DFT code (108 atoms): 20 s on one H200.", "HSE06 relaxation in our DFT code, 8 runs (109 atoms): 15 to 50 s each on one H100.", "HSE06 search for a lower electronic state in our DFT code, 3 runs (109 atoms): 62 to 120 s each on one H100.", "r²SCAN+rVV10 search for a lower electronic state in our DFT code, 3 runs (109 atoms): 764 to 1,217 s each on 16 vCPUs (AMD EPYC 9755).", "screened hybrid single point in our DFT code (108 atoms): 43 s on one H200.", "screened hybrid single point with a search for a lower electronic state in our DFT code, 3 runs (109 atoms): 59 to 179 s each on one H100.", "rev-vdW-DF2 single point in our DFT code (108 atoms): 37 s on 16 vCPUs (AMD EPYC).", "rev-vdW-DF2 relaxation with a search for a lower electronic state in our DFT code, 3 runs (109 atoms): 266 to 580 s each on 16 vCPUs (AMD EPYC 9755).", "r²SCAN+rVV10 spin–orbit single point in our DFT code (108 atoms): 20 s on one H200.", "r²SCAN+rVV10 spin–orbit single point with a search for a lower electronic state in our DFT code, 3 runs (109 atoms): 24 to 73 s each on one H100."]}